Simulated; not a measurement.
{"formula": "GdZn", "space_group": "Pm-3m", "property": "magnetic moments under pressure", "method": {"name": "r²SCAN, from cells of slightly less and more volume with the shape and atoms relaxed, at 0 K", "program": "dft", "known_error": "In our tests of r²SCAN on three strongly magnetic metals, the net moment's fall with pressure was within 12% of the measured one in two of them, but three times too small in YFe₂, and in 29 crystals whose d ln m/d ln V was 1 or more, another meta-GGA found no magnetic order in half, and typically differed by a factor of two in the rest."}, "notes": ["The remaining notes are on the crystal's structure and ground state.", "r²SCAN can choose the wrong magnetic order in a metal."], "structure": {"cell": {"a": 3.584}, "sites": [["Gd", "1a", 0, 0, 0], ["Zn", "1b", 0.5, 0.5, 0.5]], "relaxed_in": "r²SCAN", "starting_structure": "a measured one from the Crystallography Open Database"}, "values": {"log_moment_slope_with_log_volume": 0.03, "hydrostatic_bulk_modulus_GPa": 61.1}, "ground_state": {"method": "r²SCAN", "program": "dft", "energy_above_hull_meV_per_atom": 0, "magnetic_order": "ferromagnetic"}, "notes_on_the_results": {"notes": ["With 2% less and more volume (steps of 0.02 in ln V), and the shape and atoms relaxed, in the same magnetic order, the pressure changes by +1.27 and −1.17 GPa, which is a bulk modulus of 61.1 GPa.", "The integral of the spin density's size, which is 3.88 μB per atom, changes by −0.07% when squeezed and by +0.07% when stretched, so d ln m/d ln V is 0.03. The net moment changes by −0.005 and +0.005 μB per formula unit."]}, "run_times": {"this_property": ["r²SCAN relaxation in a fixed cell, 3 runs (2 atoms, 4,394 k-points, spin-polarised, 1 step): 11 to 13 s each on 4 vCPUs (AMD EPYC), summing to 36 s."]}}